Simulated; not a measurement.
{"series": "On the (100) face of a rock-salt oxide, a metal atom takes 1 acac", "what_changes": "the compound", "about": "These values are gathered from the members' own records, and the series may have further members that aren't given here. A pair of members is compared in the methods that have both. The methods disagree on it if two put it in opposite orders, each by more than any stated margin, and it's otherwise too close to tell if one is within that margin. Signs are counted likewise. A percentage is null where the mean size is within the margin. Agreement between methods doesn't show that they're right.", "quantities": [{"quantity": "the energy to take up the last ligand from its acid, in eV", "methods_and_checks": ["A model of a step in thermal atomic layer etching. Materials and reagents are varied systematically, so this pair needn't be a known or workable etch. Each value is the energy of its equation's right side less the left, so a large positive one is a very unfavourable step. What isn't in square brackets is a gas. Each gas is the one written molecule, though some would condense or form dimers, as those of Al and Ga do strongly. Plane-wave PAW DFT, with no zero-point terms. Learned potentials proposed the structures, r²SCAN+rVV10 converged them, and any other method is a single point on those. RPBE has no dispersion term, so can put a state that dispersion binds, as it does a large adsorbed molecule, far too high. This sort missed our check against whether acetylacetone etches oxide powders continuously, a little or not at all, which tests only an order. Over 9 cases, the energy of an atom's whole removal from one flat face in r²SCAN+rVV10 put 7 of 20 like pairs (35%) in the measured order, where the mark was 75% and chance gives 50%. So these energies alone don't tell which oxides an acid etches. No other acid was tested. Split afterwards, 4 of 6 pairs of one valence were right, but only 3 of the other 14. The likely reason is that these energies lack the entropy of the gas that is used up, and so favour a metal that takes more ligands. With two or more ligands on the atom, one search alone can miss a far lower form. "], "members": [{"member": "CaO", "note": "[surface] + Hacac → [Ca with 1 acac, 1 H]. acac is acetylacetonate.", "r²SCAN+rVV10": -2.23, "HSE06-D3(BJ)": -2.4, "rev-vdW-DF2": -1.92, "RPBE": -1.01, "ωB97M-V": -2.3}, {"member": "CoO", "note": "[surface] + Hacac → [Co with 1 acac, 1 H]. acac is acetylacetonate. HSE06-D3(BJ) and rev-vdW-DF2 are less sure here.", "r²SCAN+rVV10": -1.53, "HSE06-D3(BJ)": -1.39, "rev-vdW-DF2": -1.29, "RPBE": 0.03}, {"member": "MgO", "note": "[surface] + Hacac → [Mg with 1 acac, 1 H]. acac is acetylacetonate.", "r²SCAN+rVV10": -1.45, "HSE06-D3(BJ)": -1.59, "rev-vdW-DF2": -1.14, "RPBE": -0.27, "ωB97M-V": -1.48}, {"member": "MnO", "note": "[surface] + Hacac → [Mn with 1 acac, 1 H]. acac is acetylacetonate. HSE06-D3(BJ) is less sure here.", "r²SCAN+rVV10": -1.52, "HSE06-D3(BJ)": -1.48, "rev-vdW-DF2": -1.25, "RPBE": -0.14, "ωB97M-V": -1.4}, {"member": "NiO", "note": "[surface] + Hacac → [Ni with 1 acac, 1 H]. acac is acetylacetonate. HSE06-D3(BJ) is less sure here.", "r²SCAN+rVV10": -1.41, "HSE06-D3(BJ)": -1.23, "rev-vdW-DF2": -0.95, "ωB97M-V": -1.4}]}]}